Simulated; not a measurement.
{"property": "binding of a point defect to a dislocation", "host": "GaAs", "host_structure": "zinc-blende", "dislocation": "Lomer edge dislocation", "burgers_vector": "1/2⟨110⟩, 4.01 Å long", "line": "⟨110⟩", "glide_plane": "{001}", "core": "Ga core", "form": "5/7 ring (rings as seen along the line)", "defect": "Zn in place of Ga", "series": ["Substitutes for Ga, and its vacancy, at the Lomer edge dislocation (Ga core) in GaAs, by defect", "Zn in place of Ga at the dislocations of GaAs, by dislocation"], "definition": "The defect's energy in the perfect crystal less that at its best place found at the core, each over the same cell without it, so that a positive value means attraction. The defect is defined by the atoms added and removed, and may take any shape. The main value has the Fermi level 47% of the way up each method's own gap, which is about as near to the middle as the clean cores stay neutral in HSE06, and on each side the charge that HSE06 makes stable there, among those found. The cores' own bands keep their filling.", "cell": "A periodic cell of 560 atoms, 16.0 Å long along the line, has two straight dislocations of opposite sign. Each lies 20 Å from the nearest other, and the cell was strained to cancel its mean stress, except along the line. The two cores are chemically unlike, and can carry opposite charges, which shifts each one's electrostatic potential. One dislocation takes the defect.", "method": "Plane-wave PAW DFT in our DFT code, at 0 K, with no vibrations or spin–orbit coupling. Every run has a cutoff of 330 eV (the middle of its fade, and below the program's default for many elements), with our DFT code's larger frozen core for As, and Gaussian smearing of 0.01 eV. r²SCAN relaxed the structures, at its own lattice. The values in HSE06 and a dielectric-dependent r²SCAN hybrid (8.6% exact exchange, which is 1/ε∞ in r²SCAN) are single points on those. Each supercell's energy follows our DFT code's search for lower electronic states, magnetic ones included. The reference is a perfect supercell of 576 atoms with the same length along the line. Forces are under 0.02 eV/Å, at the k-point (¼, ¼, ¼). Charged cells have Kumagai and Oba's correction, with r²SCAN's static permittivity (a mean of 13.7), and the two cells are aligned by the potential at the atoms farthest from the cores. A charge counts only where our own test finds its carriers bound to the defect, and not spread through the cell or along a core. A carrier that only a hybrid's own relaxation would trap is missed.", "search": "At the core the learned potential PET-MAD made 54 relaxations, from unlike sites and from random leaps. At each charge of the main search another learned potential relaxed 32 starts. DFT relaxed 23 structures: the lowest of those and some sites picked for their strain or bonding, and at other charges its own lowest and some with a bond opened. The perfect crystal was searched likewise, with 4 in DFT.", "known_errors": "This kind of calculation missed its small check against measurements. In Si, r²SCAN binds neutral O 44% and neutral B 90% more strongly than measured, and neutral Au 53% more weakly, though measurements average over sites. A weaker check of sites, mostly against images of nitride alloys, passed with 9 of 10: in eight cases in GaN, AlN and diamond (four from one experiment) r²SCAN puts the solute on the observed side of the core, as its size alone would, and in GaN it picks the dislocation that gathers more Al, but not the one that gathers more Mg. Binding energies in other hosts, and the charge levels, are unchecked. In 15 repeats, a cell with 1.8 times the atoms changed r²SCAN's binding by 0.025 eV (3%) on average, and by up to 0.08 eV (20%) for a charged dopant in GaAs. In 5, a longer line changed it by 0.016 eV (1%) on average. In 29 random cases, two searches from different seeds, one twice as wide and neither with exchanges of atoms, gave main values within 0.05 eV in 25. For a vacancy and an interstitial in SiC they differed by 0.6 and 0.7 eV (19 and 66%). In 6 cases the energy at some charge differed by over 0.1 eV, so the other charges and the levels are less sure. On 67 bindings in 14 semiconductors, r²SCAN in VASP differed by 0.024 eV (2%) on average, and at most by 0.18 eV (43%), for Cu in InP. That leaves out five in which VASP ended in another spin state, and those in which it gave no value. In 58 tests of r²SCAN, PBEsol and RPBE on small cells, these settings gave forces within 0.5% of those at 600 eV with the default cores.", "doubts": ["A charged defect's binding here includes the electrostatic potential of a charged line, which depends on the distance to the other core, and in a real crystal on its screening.", "Some of these results are doubtful; see the notes after them."], "charge": {"at_the_core": -1, "in_the_perfect_crystal": -1}, "binding_energy_eV": {"r²SCAN": 0.07, "HSE06": 0.08, "dielectric-dependent r²SCAN hybrid": 0.07}, "agreement": "All find attraction. They span 0.01 eV, or 14% of their mean size.", "by_charge": {"+3": {"r²SCAN at the core": "3 As at 2.32–2.36 Å, 0.0 μB, but not stable while the clean core is neutral, so the core itself may hold these carriers", "r²SCAN in the perfect crystal": "not calculated"}, "+2": {"r²SCAN at the core": "leaves holes in a band", "r²SCAN in the perfect crystal": "not calculated"}, "+1": {"r²SCAN at the core": "3 As at 2.34–2.35 Å, 0.0 μB", "r²SCAN in the perfect crystal": "leaves holes in a band"}, "0": {"r²SCAN at the core": "leaves holes in a band", "r²SCAN in the perfect crystal": "leaves holes in a band"}, "−1": {"r²SCAN at the core": "4 As at 2.41–2.55 Å, 0.0 μB", "r²SCAN in the perfect crystal": "4 As at 2.43–2.44 Å, 0.0 μB", "binding_eV": {"r²SCAN": 0.07, "HSE06": 0.08}}}, "charge_levels": {"about": "Transitions between the charges that count, in eV above the perfect crystal's valence edge, so with no shallow, hydrogen-like ones. HSE06 has only the charges that r²SCAN makes stable in or near its gap, at the core or in the crystal. The core's are given only within the window in which the clean core stays neutral, as judged by the clean array's bands and by opening a bond to trap two carriers.", "r²SCAN": {"crystal's_gap": 0.96, "in_the_perfect_crystal": "none found", "window": [0.24, 0.37], "at_the_core": "none found", "binding_eV_with_the_Fermi_level_at_the_window's_ends": [0.07, 0.07]}, "HSE06": {"crystal's_gap": 1.36, "in_the_perfect_crystal": "none found", "window": [0.28, 0.69], "at_the_core": {"+1/−1": 0.43}, "binding_eV_with_the_Fermi_level_at_the_window's_ends": [0.38, 0.08]}}, "by_place": {"about": "r²SCAN's binding at each unlike place that it relaxed, with the charge −1 there and in the perfect crystal. It leaves out 1 where the defect didn't hold that charge or the other dislocation changed, which may be lower. ", "columns": ["x from the core's middle (Å)", "y", "the clean site's volume (% over the crystal's)", "nearest atoms", "binding (eV)"], "rows": [[-9.0, -1.2, 1.5, "4 As at 2.41–2.55 Å", 0.07], [0.0, 4.2, 11.0, "4 As at 2.51–2.57 Å", 0.04], [-10.1, 7.5, 0.0, "4 As at 2.41–2.45 Å", 0.04, "between the dislocations"], [-2.4, 1.5, 10.4, "4 As at 2.46–2.70 Å", -0.04], [5.0, -1.2, 1.5, "4 As at 2.41–2.55 Å", -0.1], [0.0, -4.5, -10.6, "4 As at 2.37–2.38 Å", -0.77], [1.2, -1.6, 1.9, "1 Ga + 3 As at 2.38–2.44 Å", -0.84]]}, "structures_in_r²SCAN": {"about": "Of the main states. Atoms are given in Å from the guest, with z along the line, and at the core y normal to {001}. The crystal's nearest neighbours are 2.45 Å apart. A Löwdin charge depends on its basis, and suits only a comparison of the two places.", "clean_core": {"period_ang": 4.01, "in_8.02_ang_of_line": {"rings_of_3_4_5_or_7_atoms": {"5": 4, "7": 4}, "atoms_without_their_four_usual_neighbours": {"Ga bonded to 3 As and 1 Ga": 4}}, "shortest_and_longest_bonds_ang": {"Ga–As": [2.37, 2.71], "Ga–Ga": [2.43, 2.44]}, "least_and_greatest_bond_angle_deg": [98, 133]}, "at_the_core": {"ang_from_the_core's_middle": 9.1, "side": "the extra half-plane's (compressed)", "clean_site's_Voronoi_volume_percent_over_the_crystal's": 1.5, "clean_site's_neighbours": {"As": 4}, "electron's_potential_energy_at_the_clean_site_over_the_far_atoms'_eV": -0.02, "nearest_atoms": "4 As at 2.41–2.55 Å", "ang_off_its_site": 0.04, "host_atoms_that_moved_over_0.3_bonds": 0, "Lowdin_charge_e": 1.25, "moment_added_to_the_cell_muB": 0.0, "charge_correction_eV": 0.05, "atoms": ["Zn 0.00 0.00 0.00", "As -1.91 1.46 0.00", "As -0.42 -1.40 1.98", "As -0.42 -1.40 -1.99", "As 2.09 1.46 0.00", "Ga 1.45 -2.87 2.01", "Ga 1.45 -2.87 -2.02", "Ga -1.56 2.87 1.97", "Ga -1.56 2.87 -1.98", "Ga 3.95 -0.05 0.00", "Ga -0.06 -0.04 3.99", "Ga -0.06 -0.04 -3.99", "Ga -4.04 0.07 0.00", "Ga 2.48 2.84 1.98", "Ga 2.48 2.84 -1.98", "Ga -2.45 -2.84 2.02", "Ga -2.45 -2.84 -2.02", "As 3.52 -1.47 1.99", "As 3.52 -1.47 -2.00"]}, "in_the_perfect_crystal": {"nearest_atoms": "4 As at 2.43–2.44 Å", "ang_off_its_site": 0.0, "host_atoms_that_moved_over_0.3_bonds": 0, "Lowdin_charge_e": 1.26, "moment_added_to_the_cell_muB": 0.0, "charge_correction_eV": 0.06, "atoms": ["Zn 0.00 0.00 0.00", "As 1.15 -0.81 1.99", "As 1.15 -0.81 -1.99", "As 0.00 2.44 0.00", "As -2.30 -0.81 0.00", "Ga 0.02 -0.02 3.99", "Ga 3.44 -0.02 2.01", "Ga 1.16 -3.24 2.01", "Ga 0.02 -0.02 -3.99", "Ga 2.28 3.27 0.00", "Ga -1.14 3.27 1.97", "Ga -2.33 -3.24 0.00", "Ga -3.47 -0.02 1.97", "Ga 3.44 -0.02 -2.02", "Ga 1.16 -3.24 -2.02", "Ga -1.14 3.27 -1.98", "Ga -3.47 -0.02 -1.98"]}}, "notes_on_the_results": {"doubts": ["In r²SCAN the clean cell would itself take up charge at that Fermi level, so the neutral line isn't the true reference there.", "So whatever happens over about 5 Å from a core may owe more to the cell than to a lone dislocation."]}, "run_times": ["r²SCAN relaxation of the host alone in the dipole's cell, with a search for lower electronic states, in our DFT code (560 atoms): 49 s on one H200.", "a search of a defect's sites and shapes, with the learned potential PET-MAD, 2 runs (560 to 576 atoms): 152 to 235 s each on 16 vCPUs (AMD EPYC, Intel Xeon).", "r²SCAN relaxation of the defect in the dipole's cell, with a search for lower electronic states, in our DFT code, 22 runs (560 atoms): 44 to 123 s each on one H100.", "r²SCAN relaxation of the defect in the dipole's cell, with a search for lower electronic states, in our DFT code (560 atoms): 1,148 s on 60 vCPUs (AMD EPYC).", "relaxations with a learned potential, and not DFT, 8 runs (560 to 576 atoms): 2 to 9 s each on one shared H100.", "r²SCAN relaxation of the host after the guest has left, in the dipole's cell, with a search for lower electronic states, in our DFT code (560 atoms): 71 s on one H100.", "HSE06 single point of the defect in the dipole's cell, with a search for lower electronic states, in our DFT code, 3 runs (560 atoms): 92 to 100 s each on one H100.", "HSE06 single point of the host alone in the dipole's cell, with a search for lower electronic states, in our DFT code (560 atoms): 83 s on one H200.", "r²SCAN relaxation of carriers that the clean core traps, in the dipole's cell, with a search for lower electronic states, in our DFT code, 2 runs (560 atoms): 45 to 52 s each on one H200.", "HSE06 single point of carriers that the clean core traps, in the dipole's cell, with a search for lower electronic states, in our DFT code (560 atoms): 82 s on one H200.", "dielectric-dependent r²SCAN hybrid single point of the defect in the dipole's cell, with a search for lower electronic states, in our DFT code (560 atoms): 118 s on one H100.", "dielectric-dependent r²SCAN hybrid single point of the host alone in the dipole's cell, with a search for lower electronic states, in our DFT code (560 atoms): 116 s on one H200.", "r²SCAN relaxation of the host alone in the perfect supercell, with a search for lower electronic states, in our DFT code (576 atoms): 41 s on one H100.", "r²SCAN relaxation of the defect in the perfect supercell, with a search for lower electronic states, in our DFT code, 4 runs (576 atoms): 44 to 91 s each on one H100.", "HSE06 single point of the defect in the perfect supercell, with a search for lower electronic states, in our DFT code (576 atoms): 99 s on one H100.", "HSE06 single point of the host alone in the perfect supercell, with a search for lower electronic states, in our DFT code (576 atoms): 87 s on one H200.", "dielectric-dependent r²SCAN hybrid single point of the defect in the perfect supercell, with a search for lower electronic states, in our DFT code (576 atoms): 128 s on one H100.", "dielectric-dependent r²SCAN hybrid single point of the host alone in the perfect supercell, with a search for lower electronic states, in our DFT code (576 atoms): 114 s on one H200."]}